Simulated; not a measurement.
{"formula": "Cu3Si", "space_group": "I4/mmm", "property": "surface energy and work function", "of": {"face": "(1 0 1)", "termination": "half a plane of Cu, with Cu at 0.43 Å, Cu at 0.87 Å and Si at 1.30 Å beneath it as cut"}, "method": {"name": "r²SCAN on a slab", "program": "dft", "known_error": "In our r²SCAN tests, work functions were 0.2 eV too low on average and up to 0.7 (37 faces of 16 crystals), and five elements' mean surface energies within 21% of measurement; compounds' are untested."}, "notes": ["The surface stress is rough: in our test on one face of a metal, it went from 0.8 to 1.9 N/m with the mesh and the thickness.", "The cut leaves half of one plane on each side, and a face that ends in a whole plane can have very different values.", "The cut breaks 37.6 Cu–Cu (2.52 to 2.56 Å) and 30.1 Cu–Si (2.52 to 2.56 Å) bonds per nm², for the two new faces together.", "The slab is bare and stoichiometric. A learned potential (PET-OMat) chose its cut and starting positions, from which r²SCAN relaxed it. A reconstruction may have been missed, and no other thickness was tried."], "caution": "The crystal's structure or ground state is in some doubt; see the notes after the results.", "values": {"surface_energy_J_per_m2": 1.62, "work_function_eV": 4.68, "tensile_surface_stress_averaged_over_directions_N_per_m": 0.4, "outer_atoms_move_out_from_slab_middle_A": {"Cu": -0.58}}, "structure": {"cell": {"a": 3.599, "c": 14.343}, "sites": [["Cu", "4c", 0, 0.5, 0], ["Cu", "4d", 0, 0.5, 0.25], ["Cu", "4e", 0, 0, 0.1235], ["Si", "4e", 0, 0, 0.3733]], "relaxed_in": "r²SCAN", "starting_structure": "a calculated one from the Alexandria database", "slab": {"atoms": 48, "thickness_A": 10.5, "surface_cell": {"a": 7.2, "b": 7.61, "gamma": 103.7}}}, "ground_state": {"method": "r²SCAN", "program": "dft", "energy_above_hull_meV_per_atom": 36, "magnetic_order": "none"}, "notes_on_the_results": {"notes": ["Another cut of this face gives 1.62 J/m², as the mean of its two sides.", "Another cut of this face gives 1.57 J/m².", "The remaining notes are on the crystal's structure and ground state.", "Another structure of this formula, one built by analogy in space group Pmmn, lies 24 meV per atom below the crystal."]}, "run_times": {"this_property": ["The learned potential PET-OMat, first guess at the structure, which DFT may not use (8 atoms): 12 s on 4 vCPUs (AMD EPYC).", "The learned potential PET-OMat, screening and relaxations of candidate slabs, 3 runs (at most 112 atoms): from 30 s (1 face) to 5.1 min (14 faces) on 16 vCPUs (AMD EPYC), summing to 6.9 min.", "r²SCAN relaxation in a fixed cell, 6 runs (cell with vacuum): from 13 s (16 atoms, 121 k-points, 4 steps) to 96 s (48 atoms, 30 k-points, 5 steps) on 16 vCPUs (AMD EPYC), summing to 4.9 min.", "r²SCAN single point, 6 runs: from 43 s (8 atoms, 2,112 k-points) to 2.1 min (48 atoms, 64 k-points, cell with vacuum) on 16 vCPUs (AMD EPYC), summing to 7.8 min.", "r²SCAN single point, 4 runs: from 53 s (16 atoms, 256 k-points, cell with vacuum) to 1.9 min (8 atoms, 2,432 k-points) on 4 vCPUs (AMD EPYC), summing to 5.0 min.", "Together these used 5.6 vCPU-hours.", "These runs were for 6 cuts of its faces together."]}}